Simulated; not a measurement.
{"series": "Binding of L, with a charge of 0, to give Ru(III) with 1 × L, at a net charge of +3", "what_changes": "the ligand L", "about": "These values are gathered from the members' own records, and the series may have further members that aren't given here. A pair of members is compared in the methods that have both. The methods disagree on it if two put it in opposite orders, each by more than any stated margin, and it's otherwise too close to tell if one is within that margin. Signs are counted likewise. A percentage is null where the mean size is within the margin. Agreement between methods doesn't show that they're right.", "quantities": [{"quantity": "log₁₀ K of binding, with 12 outer waters", "methods_and_checks": ["Single points in def2-TZVPD and SMD water, with any CCSD(T) in a local approximation (DLPNO) and near its basis limit, on B3LYP-D4's structures and vibrations of the lowest forms that a learned potential proposed, at 25 °C. Any CCSD(T) has ωB97M-V's outer waters. All methods share their arrangements, which scatter by about 6 kJ/mol a solute, so small differences between members may be chance. Against 553 binding constants that were measured, or follow from measured constants, ωB97M-V's values with 12 outer waters were 2.5 powers of ten off on average (50% of their mean size), with a mean error of +1.8. The other methods' average misses were: PBE0-D3(BJ) 3.3, r²SCAN-D4 2.9, CCSD(T) 2.5 (on 131). Between like-charged cases that differ only in the ion or the ligand, the 2741 changes were off by 67% of their measured mean size, and 92% of the 1754 of a power of ten or more had the right sign. Within one oxidation state, the 2708 changes were off by 67% of their measured mean size, and 92% of the 1736 of a power of ten or more had the right sign. The check of ωB97M-V, whose marks were 2 powers of ten, 50% and 85%, was missed."], "members": [{"member": "1,2,3-triazole, as C₂H₃N₃", "note": "[Ru(H₂O)₆]³⁺ + C₂H₃N₃ ⇌ [Ru(C₂H₃N₃)(H₂O)₅]³⁺ + H₂O.", "ωB97M-V": 7.8, "PBE0-D3(BJ)": 7.6, "r²SCAN-D4": 8.2}, {"member": "1,2,4-triazole, as C₂H₃N₃", "note": "[Ru(H₂O)₆]³⁺ + C₂H₃N₃ ⇌ [Ru(C₂H₃N₃)(H₂O)₅]³⁺ + H₂O.", "ωB97M-V": 6.7, "PBE0-D3(BJ)": 6.8, "r²SCAN-D4": 7.0}, {"member": "1,3-diaminopropane, as C₃H₁₀N₂", "note": "[Ru(H₂O)₆]³⁺ + C₃H₁₀N₂ ⇌ [Ru(C₃H₁₀N₂)(H₂O)₄]³⁺ + 2 H₂O.", "ωB97M-V": 21.4, "PBE0-D3(BJ)": 23.2, "r²SCAN-D4": 21.0}, {"member": "2,2′-bipyridine, as C₁₀H₈N₂", "note": "[Ru(H₂O)₆]³⁺ + C₁₀H₈N₂ ⇌ [Ru(C₁₀H₈N₂)(H₂O)₄]³⁺ + 2 H₂O.", "ωB97M-V": 17.4, "PBE0-D3(BJ)": 20.6, "r²SCAN-D4": 20.9}, {"member": "3-amino-1,2,4-triazole, as C₂H₄N₄", "note": "[Ru(H₂O)₆]³⁺ + C₂H₄N₄ ⇌ [Ru(C₂H₄N₄)(H₂O)₅]³⁺ + H₂O.", "ωB97M-V": 9.5, "PBE0-D3(BJ)": 9.5, "r²SCAN-D4": 9.9}, {"member": "acetonitrile, as C₂H₃N", "note": "[Ru(H₂O)₆]³⁺ + C₂H₃N ⇌ [Ru(C₂H₃N)(H₂O)₅]³⁺ + H₂O.", "ωB97M-V": 5.4, "PBE0-D3(BJ)": 8.0, "r²SCAN-D4": 9.2}, {"member": "ammonia, as NH₃", "note": "[Ru(H₂O)₆]³⁺ + NH₃ ⇌ [Ru(NH₃)(H₂O)₅]³⁺ + H₂O.", "ωB97M-V": 10.5, "PBE0-D3(BJ)": 10.8, "r²SCAN-D4": 10.0}, {"member": "benzimidazole, as C₇H₆N₂", "note": "[Ru(H₂O)₆]³⁺ + C₇H₆N₂ ⇌ [Ru(C₇H₆N₂)(H₂O)₅]³⁺ + H₂O.", "ωB97M-V": 9.5, "PBE0-D3(BJ)": 9.7, "r²SCAN-D4": 9.1}, {"member": "benzotriazole, as C₆H₅N₃", "note": "[Ru(H₂O)₆]³⁺ + C₆H₅N₃ ⇌ [Ru(C₆H₅N₃)(H₂O)₅]³⁺ + H₂O. Its record lists a doubt.", "ωB97M-V": 5.5, "PBE0-D3(BJ)": 4.5, "r²SCAN-D4": 4.9}, {"member": "diethylenetriamine, as C₄H₁₃N₃", "note": "[Ru(H₂O)₆]³⁺ + C₄H₁₃N₃ ⇌ [Ru(C₄H₁₃N₃)(H₂O)₃]³⁺ + 3 H₂O.", "ωB97M-V": 29.5, "PBE0-D3(BJ)": 32.1, "r²SCAN-D4": 28.3}, {"member": "ethanolamine, as C₂H₇NO", "note": "[Ru(H₂O)₆]³⁺ + C₂H₇NO ⇌ [Ru(C₂H₇NO)(H₂O)₄]³⁺ + 2 H₂O.", "ωB97M-V": 12.0, "PBE0-D3(BJ)": 12.1, "r²SCAN-D4": 11.7}, {"member": "ethylene glycol, as C₂H₆O₂", "note": "[Ru(H₂O)₆]³⁺ + C₂H₆O₂ ⇌ [Ru(C₂H₆O₂)(H₂O)₄]³⁺ + 2 H₂O.", "ωB97M-V": 0.9, "PBE0-D3(BJ)": 1.6, "r²SCAN-D4": 1.5}, {"member": "ethylenediamine, as C₂H₈N₂", "note": "[Ru(H₂O)₆]³⁺ + C₂H₈N₂ ⇌ [Ru(C₂H₈N₂)(H₂O)₄]³⁺ + 2 H₂O. Its record lists a doubt.", "ωB97M-V": 21.8, "PBE0-D3(BJ)": 22.6, "r²SCAN-D4": 21.4}, {"member": "hydrazine, as N₂H₄", "note": "[Ru(H₂O)₆]³⁺ + N₂H₄ ⇌ [Ru(N₂H₄)(H₂O)₅]³⁺ + H₂O.", "ωB97M-V": 7.9, "PBE0-D3(BJ)": 8.4, "r²SCAN-D4": 8.1}, {"member": "hydroxylamine, as NH₂OH", "note": "[Ru(H₂O)₆]³⁺ + NH₂OH ⇌ [Ru(NH₂OH)(H₂O)₅]³⁺ + H₂O.", "ωB97M-V": 7.4, "PBE0-D3(BJ)": 8.6, "r²SCAN-D4": 8.6}, {"member": "imidazole, as C₃H₄N₂", "note": "[Ru(H₂O)₆]³⁺ + C₃H₄N₂ ⇌ [Ru(C₃H₄N₂)(H₂O)₅]³⁺ + H₂O.", "ωB97M-V": 8.2, "PBE0-D3(BJ)": 7.8, "r²SCAN-D4": 7.8}, {"member": "methylamine, as CH₅N", "note": "[Ru(H₂O)₆]³⁺ + CH₅N ⇌ [Ru(CH₅N)(H₂O)₅]³⁺ + H₂O.", "ωB97M-V": 10.8, "PBE0-D3(BJ)": 11.3, "r²SCAN-D4": 11.3}, {"member": "pyrazole, as C₃H₄N₂", "note": "[Ru(H₂O)₆]³⁺ + C₃H₄N₂ ⇌ [Ru(C₃H₄N₂)(H₂O)₅]³⁺ + H₂O.", "ωB97M-V": 7.5, "PBE0-D3(BJ)": 8.0, "r²SCAN-D4": 7.8}, {"member": "pyridine, as C₅H₅N", "note": "[Ru(H₂O)₆]³⁺ + C₅H₅N ⇌ [Ru(C₅H₅N)(H₂O)₅]³⁺ + H₂O.", "ωB97M-V": 8.9, "PBE0-D3(BJ)": 9.0, "r²SCAN-D4": 8.9}, {"member": "thiazole, as C₃H₃NS", "note": "[Ru(H₂O)₆]³⁺ + C₃H₃NS ⇌ [Ru(C₃H₃NS)(H₂O)₅]³⁺ + H₂O.", "ωB97M-V": 7.9, "PBE0-D3(BJ)": 8.0, "r²SCAN-D4": 7.3}, {"member": "thiourea, as CH₄N₂S", "note": "[Ru(H₂O)₆]³⁺ + CH₄N₂S ⇌ [Ru(CH₄N₂S)(H₂O)₅]³⁺ + H₂O. Its record lists a doubt.", "ωB97M-V": 5.7, "PBE0-D3(BJ)": 6.9, "r²SCAN-D4": 7.3}, {"member": "triethanolamine, as C₆H₁₅NO₃", "note": "[Ru(H₂O)₆]³⁺ + C₆H₁₅NO₃ ⇌ [Ru(C₆H₁₅NO₃)(H₂O)₃]³⁺ + 3 H₂O.", "ωB97M-V": 10.7, "PBE0-D3(BJ)": 12.4, "r²SCAN-D4": 12.1}, {"member": "triethylenetetramine, as C₆H₁₈N₄", "note": "[Ru(H₂O)₆]³⁺ + C₆H₁₈N₄ ⇌ [Ru(C₆H₁₈N₄)(H₂O)₂]³⁺ + 4 H₂O.", "ωB97M-V": 38.8, "PBE0-D3(BJ)": 41.6, "r²SCAN-D4": 37.6}, {"member": "urea, as CH₄N₂O", "note": "[Ru(H₂O)₆]³⁺ + CH₄N₂O ⇌ [Ru(CH₄N₂O)(H₂O)₅]³⁺ + H₂O.", "ωB97M-V": 0.9, "PBE0-D3(BJ)": 0.6, "r²SCAN-D4": 0.9}], "agreement": {"margin": 0.5, "all methods": {"on_each_member's_sign": {"agree": 24, "disagree": 0}, "on_each_pair's_order": {"agree": 229, "disagree": 8, "too_close_to_tell": 39}}, "PBE0-D3(BJ) against ωB97M-V": {"on_each_member's_sign": {"agree": 24, "disagree": 0}, "on_each_pair's_order": {"agree": 242, "disagree": 2, "too_close_to_tell": 32}, "mean_difference": 0.796, "mean_absolute_difference_as_percent_of_the_mean_size": 8.4, "mean_absolute_difference_in_changes_between_members_as_percent_of_their_mean_size": 14.4}, "r²SCAN-D4 against ωB97M-V": {"on_each_member's_sign": {"agree": 24, "disagree": 0}, "on_each_pair's_order": {"agree": 230, "disagree": 8, "too_close_to_tell": 38}, "mean_difference": 0.342, "mean_absolute_difference_as_percent_of_the_mean_size": 7.4, "mean_absolute_difference_in_changes_between_members_as_percent_of_their_mean_size": 14.8}}}, {"quantity": "log₁₀ K of binding, with no outer waters", "methods_and_checks": ["Single points in def2-TZVPD and SMD water, with any CCSD(T) in a local approximation (DLPNO) and near its basis limit, on B3LYP-D4's structures and vibrations of the lowest forms that a learned potential proposed, at 25 °C. Each species' form was chosen by ωB97M-V, allowing for outer waters, and so needn't be its lowest without them, or in another method. Against 553 binding constants that were measured, or follow from measured constants, ωB97M-V's values with no outer waters were 9.3 powers of ten off on average (185% of their mean size), with a mean error of +9.3. The other methods' average misses were: PBE0-D3(BJ) 10.0, r²SCAN-D4 10.1, LC-ωPBE-D3(BJ) 10.4, CCSD(T) 9.1 (on 188). Between like-charged cases that differ only in the ion or the ligand, the 2741 changes were off by 121% of their measured mean size, and 93% of the 1754 of a power of ten or more had the right sign. Within one oxidation state, the 2708 changes were off by 120% of their measured mean size, and 93% of the 1736 of a power of ten or more had the right sign. The check of ωB97M-V, whose marks were 2 powers of ten, 50% and 85%, was missed."], "members": [{"member": "1,2,3-triazole, as C₂H₃N₃", "note": "[Ru(H₂O)₆]³⁺ + C₂H₃N₃ ⇌ [Ru(C₂H₃N₃)(H₂O)₅]³⁺ + H₂O.", "ωB97M-V": 8.7, "PBE0-D3(BJ)": 10.0, "LC-ωPBE-D3(BJ)": 9.9}, {"member": "1,2,4-triazole, as C₂H₃N₃", "note": "[Ru(H₂O)₆]³⁺ + C₂H₃N₃ ⇌ [Ru(C₂H₃N₃)(H₂O)₅]³⁺ + H₂O.", "ωB97M-V": 8.9, "PBE0-D3(BJ)": 10.5, "r²SCAN-D4": 10.3, "LC-ωPBE-D3(BJ)": 10.3}, {"member": "1,3-diaminopropane, as C₃H₁₀N₂", "note": "[Ru(H₂O)₆]³⁺ + C₃H₁₀N₂ ⇌ [Ru(C₃H₁₀N₂)(H₂O)₄]³⁺ + 2 H₂O.", "ωB97M-V": 28.7, "PBE0-D3(BJ)": 31.0, "r²SCAN-D4": 29.7, "LC-ωPBE-D3(BJ)": 31.1}, {"member": "2,2′-bipyridine, as C₁₀H₈N₂", "note": "[Ru(H₂O)₆]³⁺ + C₁₀H₈N₂ ⇌ [Ru(C₁₀H₈N₂)(H₂O)₄]³⁺ + 2 H₂O.", "ωB97M-V": 25.7, "PBE0-D3(BJ)": 29.4, "r²SCAN-D4": 29.7, "LC-ωPBE-D3(BJ)": 28.6}, {"member": "3-amino-1,2,4-triazole, as C₂H₄N₄", "note": "[Ru(H₂O)₆]³⁺ + C₂H₄N₄ ⇌ [Ru(C₂H₄N₄)(H₂O)₅]³⁺ + H₂O.", "ωB97M-V": 11.1, "PBE0-D3(BJ)": 13.4, "r²SCAN-D4": 13.5, "LC-ωPBE-D3(BJ)": 12.4}, {"member": "acetonitrile, as C₂H₃N", "note": "[Ru(H₂O)₆]³⁺ + C₂H₃N ⇌ [Ru(C₂H₃N)(H₂O)₅]³⁺ + H₂O.", "ωB97M-V": 4.0, "PBE0-D3(BJ)": 6.4, "r²SCAN-D4": 6.9, "LC-ωPBE-D3(BJ)": 5.8}, {"member": "ammonia, as NH₃", "note": "[Ru(H₂O)₆]³⁺ + NH₃ ⇌ [Ru(NH₃)(H₂O)₅]³⁺ + H₂O.", "ωB97M-V": 12.1, "PBE0-D3(BJ)": 13.4, "r²SCAN-D4": 12.8, "LC-ωPBE-D3(BJ)": 13.3}, {"member": "benzimidazole, as C₇H₆N₂", "note": "[Ru(H₂O)₆]³⁺ + C₇H₆N₂ ⇌ [Ru(C₇H₆N₂)(H₂O)₅]³⁺ + H₂O.", "ωB97M-V": 10.7, "PBE0-D3(BJ)": 11.8, "r²SCAN-D4": 11.6, "LC-ωPBE-D3(BJ)": 11.8}, {"member": "benzotriazole, as C₆H₅N₃", "note": "[Ru(H₂O)₆]³⁺ + C₆H₅N₃ ⇌ [Ru(C₆H₅N₃)(H₂O)₅]³⁺ + H₂O. Its record lists a doubt.", "ωB97M-V": 6.7, "PBE0-D3(BJ)": 8.3, "r²SCAN-D4": 8.3, "LC-ωPBE-D3(BJ)": 7.9}, {"member": "diethylenetriamine, as C₄H₁₃N₃", "note": "[Ru(H₂O)₆]³⁺ + C₄H₁₃N₃ ⇌ [Ru(C₄H₁₃N₃)(H₂O)₃]³⁺ + 3 H₂O.", "ωB97M-V": 43.0, "PBE0-D3(BJ)": 46.2, "r²SCAN-D4": 43.9, "LC-ωPBE-D3(BJ)": 46.9}, {"member": "ethanolamine, as C₂H₇NO", "note": "[Ru(H₂O)₆]³⁺ + C₂H₇NO ⇌ [Ru(C₂H₇NO)(H₂O)₄]³⁺ + 2 H₂O.", "ωB97M-V": 15.7, "PBE0-D3(BJ)": 16.8, "r²SCAN-D4": 16.2, "LC-ωPBE-D3(BJ)": 17.1}, {"member": "ethylene glycol, as C₂H₆O₂", "note": "[Ru(H₂O)₆]³⁺ + C₂H₆O₂ ⇌ [Ru(C₂H₆O₂)(H₂O)₄]³⁺ + 2 H₂O.", "ωB97M-V": 2.1, "PBE0-D3(BJ)": 1.9, "r²SCAN-D4": 2.0, "LC-ωPBE-D3(BJ)": 2.4}, {"member": "ethylenediamine, as C₂H₈N₂", "note": "[Ru(H₂O)₆]³⁺ + C₂H₈N₂ ⇌ [Ru(C₂H₈N₂)(H₂O)₄]³⁺ + 2 H₂O. Its record lists a doubt.", "ωB97M-V": 28.7, "PBE0-D3(BJ)": 30.8, "r²SCAN-D4": 29.5, "LC-ωPBE-D3(BJ)": 31.1}, {"member": "hydrazine, as N₂H₄", "note": "[Ru(H₂O)₆]³⁺ + N₂H₄ ⇌ [Ru(N₂H₄)(H₂O)₅]³⁺ + H₂O.", "ωB97M-V": 13.0, "PBE0-D3(BJ)": 15.2, "r²SCAN-D4": 15.3, "LC-ωPBE-D3(BJ)": 14.1}, {"member": "hydroxylamine, as NH₂OH", "note": "[Ru(H₂O)₆]³⁺ + NH₂OH ⇌ [Ru(NH₂OH)(H₂O)₅]³⁺ + H₂O.", "ωB97M-V": 9.9, "PBE0-D3(BJ)": 11.4, "r²SCAN-D4": 11.6, "LC-ωPBE-D3(BJ)": 10.9}, {"member": "imidazole, as C₃H₄N₂", "note": "[Ru(H₂O)₆]³⁺ + C₃H₄N₂ ⇌ [Ru(C₃H₄N₂)(H₂O)₅]³⁺ + H₂O.", "ωB97M-V": 12.0, "PBE0-D3(BJ)": 12.9, "r²SCAN-D4": 12.7, "LC-ωPBE-D3(BJ)": 13.1}, {"member": "methylamine, as CH₅N", "note": "[Ru(H₂O)₆]³⁺ + CH₅N ⇌ [Ru(CH₅N)(H₂O)₅]³⁺ + H₂O.", "ωB97M-V": 11.5, "PBE0-D3(BJ)": 12.7, "r²SCAN-D4": 12.2, "LC-ωPBE-D3(BJ)": 12.5}, {"member": "pyrazole, as C₃H₄N₂", "note": "[Ru(H₂O)₆]³⁺ + C₃H₄N₂ ⇌ [Ru(C₃H₄N₂)(H₂O)₅]³⁺ + H₂O.", "ωB97M-V": 9.7, "PBE0-D3(BJ)": 11.3, "r²SCAN-D4": 11.3, "LC-ωPBE-D3(BJ)": 10.7}, {"member": "pyridine, as C₅H₅N", "note": "[Ru(H₂O)₆]³⁺ + C₅H₅N ⇌ [Ru(C₅H₅N)(H₂O)₅]³⁺ + H₂O.", "ωB97M-V": 9.3, "PBE0-D3(BJ)": 10.8, "r²SCAN-D4": 11.2, "LC-ωPBE-D3(BJ)": 10.7}, {"member": "thiazole, as C₃H₃NS", "note": "[Ru(H₂O)₆]³⁺ + C₃H₃NS ⇌ [Ru(C₃H₃NS)(H₂O)₅]³⁺ + H₂O.", "ωB97M-V": 7.2, "PBE0-D3(BJ)": 8.0, "r²SCAN-D4": 7.7, "LC-ωPBE-D3(BJ)": 8.5}, {"member": "thiourea, as CH₄N₂S", "note": "[Ru(H₂O)₆]³⁺ + CH₄N₂S ⇌ [Ru(CH₄N₂S)(H₂O)₅]³⁺ + H₂O. Its record lists a doubt.", "ωB97M-V": 8.9, "PBE0-D3(BJ)": 11.8, "r²SCAN-D4": 12.3}, {"member": "triethanolamine, as C₆H₁₅NO₃", "note": "[Ru(H₂O)₆]³⁺ + C₆H₁₅NO₃ ⇌ [Ru(C₆H₁₅NO₃)(H₂O)₃]³⁺ + 3 H₂O.", "ωB97M-V": 19.6, "PBE0-D3(BJ)": 20.7, "r²SCAN-D4": 20.9, "LC-ωPBE-D3(BJ)": 21.2}, {"member": "triethylenetetramine, as C₆H₁₈N₄", "note": "[Ru(H₂O)₆]³⁺ + C₆H₁₈N₄ ⇌ [Ru(C₆H₁₈N₄)(H₂O)₂]³⁺ + 4 H₂O.", "ωB97M-V": 54.8, "PBE0-D3(BJ)": 58.7, "r²SCAN-D4": 55.5, "LC-ωPBE-D3(BJ)": 60.0}, {"member": "urea, as CH₄N₂O", "note": "[Ru(H₂O)₆]³⁺ + CH₄N₂O ⇌ [Ru(CH₄N₂O)(H₂O)₅]³⁺ + H₂O.", "ωB97M-V": 3.9, "PBE0-D3(BJ)": 4.2, "r²SCAN-D4": 4.6, "LC-ωPBE-D3(BJ)": 3.7}]}, {"quantity": "the product's shortest bond from the centre to that ligand, in Å", "methods_and_checks": ["B3LYP-D4 in C-PCM water, with no outer waters. Each species' form was chosen by ωB97M-V, allowing for outer waters, and so needn't be its lowest without them, or in another method."], "members": [{"member": "1,2,3-triazole, as C₂H₃N₃", "note": "In [Ru(C₂H₃N₃)(H₂O)₅]³⁺.", "B3LYP-D4": 2.019}, {"member": "1,2,4-triazole, as C₂H₃N₃", "note": "In [Ru(C₂H₃N₃)(H₂O)₅]³⁺.", "B3LYP-D4": 2.029}, {"member": "1,3-diaminopropane, as C₃H₁₀N₂", "note": "In [Ru(C₃H₁₀N₂)(H₂O)₄]³⁺.", "B3LYP-D4": 2.067}, {"member": "2,2′-bipyridine, as C₁₀H₈N₂", "note": "In [Ru(C₁₀H₈N₂)(H₂O)₄]³⁺.", "B3LYP-D4": 2.016}, {"member": "3-amino-1,2,4-triazole, as C₂H₄N₄", "note": "In [Ru(C₂H₄N₄)(H₂O)₅]³⁺.", "B3LYP-D4": 1.98}, {"member": "acetonitrile, as C₂H₃N", "note": "In [Ru(C₂H₃N)(H₂O)₅]³⁺.", "B3LYP-D4": 1.992}, {"member": "ammonia, as NH₃", "note": "In [Ru(NH₃)(H₂O)₅]³⁺.", "B3LYP-D4": 2.078}, {"member": "benzimidazole, as C₇H₆N₂", "note": "In [Ru(C₇H₆N₂)(H₂O)₅]³⁺.", "B3LYP-D4": 1.994}, {"member": "benzotriazole, as C₆H₅N₃", "note": "In [Ru(C₆H₅N₃)(H₂O)₅]³⁺.", "B3LYP-D4": 2.01}, {"member": "diethylenetriamine, as C₄H₁₃N₃", "note": "In [Ru(C₄H₁₃N₃)(H₂O)₃]³⁺.", "B3LYP-D4": 2.068}, {"member": "ethanolamine, as C₂H₇NO", "note": "In [Ru(C₂H₇NO)(H₂O)₄]³⁺.", "B3LYP-D4": 2.035}, {"member": "ethylene glycol, as C₂H₆O₂", "note": "In [Ru(C₂H₆O₂)(H₂O)₄]³⁺.", "B3LYP-D4": 2.033}, {"member": "ethylenediamine, as C₂H₈N₂", "note": "In [Ru(C₂H₈N₂)(H₂O)₄]³⁺.", "B3LYP-D4": 2.069}, {"member": "hydrazine, as N₂H₄", "note": "In [Ru(N₂H₄)(H₂O)₅]³⁺.", "B3LYP-D4": 2.083}, {"member": "hydroxylamine, as NH₂OH", "note": "In [Ru(NH₂OH)(H₂O)₅]³⁺.", "B3LYP-D4": 2.067}, {"member": "imidazole, as C₃H₄N₂", "note": "In [Ru(C₃H₄N₂)(H₂O)₅]³⁺.", "B3LYP-D4": 2.0}, {"member": "methylamine, as CH₅N", "note": "In [Ru(CH₅N)(H₂O)₅]³⁺.", "B3LYP-D4": 2.08}, {"member": "pyrazole, as C₃H₄N₂", "note": "In [Ru(C₃H₄N₂)(H₂O)₅]³⁺.", "B3LYP-D4": 1.984}, {"member": "pyridine, as C₅H₅N", "note": "In [Ru(C₅H₅N)(H₂O)₅]³⁺.", "B3LYP-D4": 2.058}, {"member": "thiazole, as C₃H₃NS", "note": "In [Ru(C₃H₃NS)(H₂O)₅]³⁺.", "B3LYP-D4": 2.026}, {"member": "thiourea, as CH₄N₂S", "note": "In [Ru(CH₄N₂S)(H₂O)₅]³⁺.", "B3LYP-D4": 2.271}, {"member": "triethanolamine, as C₆H₁₅NO₃", "note": "In [Ru(C₆H₁₅NO₃)(H₂O)₃]³⁺.", "B3LYP-D4": 2.002}, {"member": "triethylenetetramine, as C₆H₁₈N₄", "note": "In [Ru(C₆H₁₈N₄)(H₂O)₂]³⁺.", "B3LYP-D4": 2.076}, {"member": "urea, as CH₄N₂O", "note": "In [Ru(CH₄N₂O)(H₂O)₅]³⁺.", "B3LYP-D4": 1.983}]}]}